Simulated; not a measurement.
{"formula": "VPd2Cu", "space_group": "I4/mmm", "property": "relaxed structure and formation energy", "method": {"name": "r²SCAN", "program": "dft", "known_error": "On magnetic metals in our tests, it missed measured formation enthalpies by 0.08 eV per atom and volumes by 2% on average. Its competing phases and elements may have used any of our builds. Put on one zero, their energies agreed within 0.13 meV per atom in nine of ten, but about one magnetic run in fifty ended in another state."}, "notes": ["A learned potential took the relaxation's first steps, and DFT finished it. No distortion of lower symmetry was looked for, except any that an order of spins or orbitals brings, so the crystal may be unstable against one.", "The hull is built from a list of measured and predicted phases of these elements, in the same method. Most of those were relaxed by a learned potential and then loosely by DFT, which in a few left the potential's cell as it was.", "In our tests the cohesive energies of 22 transition metals missed by 0.4 eV per atom on average, and a compound carries its elements' errors in proportion.", "The states at the Fermi level are averaged over about 0.1 eV.", "The formation energy is relative to bcc V, fcc Pd (ferromagnetic in r²SCAN, unlike the real metal; the moments lower that metal by about 10 meV per Pd atom) and fcc Cu.", "r²SCAN can give a metal moments that are too large, or that the real one lacks, and can choose the wrong order."], "values": {"formation_energy_eV_per_atom": -0.237, "energy_above_hull_meV_per_atom": 0, "cohesive_energy_eV_per_atom": 4.43, "band_gap_eV": 0.0, "states_at_fermi_level_per_eV_per_atom": 0.51, "unenhanced_sommerfeld_coefficient_mJ_per_K2_per_mol_of_atoms": 1.19, "density_g_per_cm3": 9.87, "volume_Å3_per_atom": 13.77, "magnetic_order": "antiferromagnetic", "kind_of_order_is_decided_in_this_method": true, "net_moment_μB_per_formula_unit": 0.0, "dimensions_of_bonding": 3, "is_polar": false, "nearest_neighbours_Å": {"Pd–Cu": 2.68, "V–Pd": 2.68}, "neighbours": {"V": "8 Pd at 2.68 Å and 4 Cu at 2.72 Å [cuboctahedron]", "Pd": "4 V at 2.68 Å, 4 Cu at 2.68 Å and 4 Pd at 2.72 Å [cuboctahedron]", "Cu": "8 Pd at 2.68 Å and 4 V at 2.72 Å [cuboctahedron]"}, "shortest_distances_of_other_pairs_Å": {"V–V": 3.85, "Cu–Cu": 3.85}, "lowest_mixture_of_other_formulas": [{"formula": "VPd2", "space_group": "Immm", "share_of_atoms": 0.75, "formation_energy_eV_per_atom": -0.314, "structure_is_from": "the Materials Project"}, {"formula": "Cu", "share_of_atoms": 0.25}], "energy_above_that_mixture_meV_per_atom": -2}, "structure": {"cell": {"a": 3.846, "c": 7.445}, "sites": [["V", "2a", 0, 0, 0], ["Pd", "4d", 0, 0.5, 0.25], ["Cu", "2b", 0, 0, 0.5]], "relaxed_in": "r²SCAN", "before_relaxation": {"source": "a calculated one, made by putting other elements into a structure from the Materials Project or the Crystallography Open Database and relaxing it with the learned potential PET-OMat", "space_group": "I4/mmm", "cell": {"a": 3.86, "c": 7.491}, "sites": [["V", "2a", 0, 0, 0], ["Pd", "4d", 0, 0.5, 0.25], ["Cu", "2b", 0, 0, 0.5]]}}, "notes_on_the_results": {"notes": ["Another structure of this formula, one built by analogy with a form of MnPd₂Cu, in space group Fm-3m, lies 95 meV per atom above the crystal."]}, "run_times": {"relaxation_and_ground_state": ["r²SCAN single point, 10 runs: from 4 s (4 atoms, 147 k-points, spin-polarised) to 33 s (16 atoms, 147 k-points, spin-polarised, light settings) on 4 vCPUs, summing to 2.8 min.", "r²SCAN single point (16 atoms, 256 k-points, spin-polarised, light settings): 8 s on 16 vCPUs (AMD EPYC 9R45).", "r²SCAN single point (16 atoms, 972 k-points, spin-polarised): 4 s on one H100 GPU.", "r²SCAN relaxation, 3 runs (spin-polarised, 5 steps): from 24 s (8 atoms, 384 k-points) to 2.0 min (16 atoms, 200 k-points) on 4 vCPUs, summing to 3.1 min.", "r²SCAN relaxation, 2 runs (spin-polarised): 15 s (4 atoms, 3,888 k-points, 4 steps) and 35 s (8 atoms, 1,944 k-points, 5 steps) on 16 vCPUs.", "r²SCAN single point with band energies (16 atoms, 972 k-points, bands at 99 k-points, spin-polarised): 46 s on 16 vCPUs (AMD EPYC).", "Together these used 51 vCPU-minutes and 4 s of an H100."]}}